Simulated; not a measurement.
{"formula": "GaNb4S8", "space_group": "F-43m", "property": "relaxed structure and ground state", "method": {"name": "vdW-DF3-opt2", "program": "VASP 6.6.1", "in_general": "The crystal is relaxed with density functional theory in VASP, a plane-wave PAW code, using vdW-DF3-opt2, a nonlocal van der Waals functional, with spin. DFT starts from a learned potential's guess (PET-MAD or PET-OMat) where that lies near the starting structure, and from the starting structure too where the guess goes far. A few collinear magnetic orders are tried wherever a moment survives, and the relaxation keeps the starting symmetry unless such an order lowers it. All this is at 0 K, for perfectly ordered crystals, without zero-point energy, spin–orbit coupling or a Hubbard U. VASP gives the energies, forces and stresses, and our own optimiser moves the atoms and the cell, with the stress corrected for the finite cutoff."}, "values": {"volume_Å3_per_atom": 19.12, "density_g_per_cm3": 4.66, "formation_energy_eV_per_atom": -1.116, "band_gap_eV": 0.0, "magnetic_order": "none"}, "structure": {"cell": {"a": 9.98}, "sites": [["Ga", "4a", 0, 0, 0], ["Nb", "16e", 0.3946, 0.3946, 0.3946], ["S", "16e", 0.1335, 0.1335, 0.1335], ["S", "16e", 0.6334, 0.6334, 0.6334]], "relaxed_in": "vdW-DF3-opt2", "starting_structure": "a measured one from the Crystallography Open Database", "before_relaxation": {"space_group": "F-43m", "cell": {"a": 9.985}, "sites": [["Ga", "4a", 0, 0, 0], ["Nb", "16e", 0.3946, 0.3946, 0.3946], ["S", "16e", 0.1329, 0.1329, 0.1329], ["S", "16e", 0.6328, 0.6328, 0.6328]]}}, "measured": ["Measured at 293 K: a = 9.985 Å (Pocha et al., Journal of the American Chemical Society, 2005; COD 4100183). The relaxed volume is 0.1% smaller. In the measured cell, the relaxed fractional coordinates put every atom within 0.01 Å of its measured place."], "notes_on_the_results": {"notes": ["Relaxed GaNb₄S₈: space group F-43m, 13 atoms in the primitive cell, 19.12 Å³ per atom, 4.66 g/cm³", "Neighbours: Ga has 4 S at 2.31 Å [GaS₄ tetrahedron]. Nb has 6 S (3 at 2.42 and 3 at 2.64 Å) and 3 Nb at 2.98 Å [NbS₆ octahedron, angles 77 to 102°]. S1 has 1 Ga at 2.31 Å and 3 Nb at 2.64 Å. S2 has 3 Nb at 2.42 Å.", "Formation energy: −1.116 eV per atom, from α-Ga (space group Cmce), bcc Nb (space group Im-3m) and orthorhombic S₈ (space group Fddd).", "Magnetism: no moments. No lower state came from starting with parallel spins.", "Band gap (vdW-DF3-opt2): none, so it is a metal. The density of states at the Fermi level, averaged over about 0.1 eV, is 0.49 per eV per atom."]}, "run_times": {"this_calculation": ["VASP, vdW-DF3-opt2 single point, 4 runs (13 atoms): from 58 s (3×3×3 k-mesh, spin-polarised, light settings) to 4.2 min (5×5×5 k-mesh, spin-polarised, light settings) on 16 vCPUs (Intel Xeon), summing to 8.0 min.", "The learned potential PET-OMat, finite-difference Hessian to precondition DFT's relaxation (13 atoms): 8 s on 4 vCPUs (Intel Xeon).", "VASP, vdW-DF3-opt2 relaxation (13 atoms, 5×5×5 k-mesh, 4 steps): 3.7 min on 16 vCPUs (Intel Xeon).", "VASP, vdW-DF3-opt2 single point with band energies (13 atoms, 6×6×6 k-mesh, bands at 32 k-points): 2.6 min on 16 vCPUs (Intel Xeon).", "Together these used 3.8 vCPU-hours."]}}